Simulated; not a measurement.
{"formula": "InSbS", "space_group": "Cm", "property": "quasiparticle band gap", "method": {"name": "G₀W₀ from r²SCAN, without phonons or spin–orbit coupling, but for the values that name the coupling", "program": "dft", "known_error": "In our tests on 16 semiconductors with heavy atoms, none an oxide, G₀W₀ from r²SCAN missed the measured band gap by 0.2 eV on average without spin–orbit coupling, and by 0.13 with it."}, "notes": ["For the gap with spin–orbit coupling, each band edge is moved as the coupling moves it in r²SCAN.", "The DFT code gives the quasiparticle levels, and our own scripts extrapolate them in plane waves and k-points and interpolate them onto a denser mesh of k-points.", "Coordinates of k are in the reciprocal axes of the conventional cell."], "caution": "The crystal's structure or ground state is in some doubt; see the notes after the results.", "structure": {"cell": {"a": 12.817, "b": 4.022, "c": 7.246, "beta": 116.95}, "sites": [["In", "2a", 0, 0, 0], ["In", "2a", 0.2284, 0, 0.6379], ["Sb", "2a", 0.2304, 0, 0.0294], ["Sb", "2a", 0.8893, 0, 0.2636], ["S", "2a", 0.4455, 0, 0.7499], ["S", "2a", 0.6428, 0, 0.4222]], "relaxed_in": "r²SCAN+rVV10", "starting_structure": "a calculated one from the Alexandria database"}, "values": {"band_gap_eV": 1.41, "gap_type": "indirect", "valence_top_at": "Γ", "conduction_bottom_at": "near k = (0.6, 0, 0.06)", "least_direct_gap_eV": 1.54, "least_direct_gap_at": "near k = (0.66, 0, −0.08)", "numerical_error_eV": 0.06, "quasiparticle_weight_at_valence_top": 0.76, "quasiparticle_weight_at_conduction_bottom": 0.78, "gap_between_the_same_states_in_r²SCAN_eV": 1.0, "gap_between_the_same_states_with_bare_exchange_eV": 5.7, "band_gap_with_spin_orbit_eV": 1.35, "least_direct_gap_with_spin_orbit_eV": 1.48}, "ground_state": {"method": "r²SCAN+rVV10", "program": "dft", "energy_above_hull_meV_per_atom": 70, "band_gap_eV": 0.97, "band_gap_with_spin_orbit_eV": 0.91, "magnetic_order": "none"}, "notes_on_the_results": {"notes": ["G₀W₀ starts from r²SCAN without rVV10, whose gap on this structure is 0.99 eV.", "On 108 k-points, with the screening and the empty bands cut off at 100 eV, G₀W₀'s gap is an unconverged 1.38 eV. Extrapolating the mesh, from 48 and 108 points, changes that by 0.00 eV. Extrapolating the basis, by runs with harder PAW files and cutoffs of up to 260 eV on a coarser mesh, and by a remainder that is fitted to higher cutoffs in small cells, changes it by +0.02 eV. An edge lies between the mesh's points, where the correction is interpolated. The numerical error is about ±0.06 eV, mostly from the basis.", "The remaining notes are on the crystal's structure and ground state.", "The crystal lies 70 meV per atom above another structure of this formula, one from our own calculations in space group Pnma."]}, "run_times": {"this_property": ["G₀W₀@r²SCAN quasiparticle energies with their ground state, 2 runs (6 atoms, 412 bands, 100 eV screening cutoff): 22 s (48 k-points) and 52 s (108 k-points) on 16 vCPUs (AMD EPYC).", "G₀W₀@r²SCAN quasiparticle energies with their ground state, 4 runs (6 atoms, 4 k-points): from 7 s (412 bands, 100 eV screening cutoff) to 38 s (1,633 bands, 260 eV screening cutoff) on 4 vCPUs (AMD EPYC), summing to 70 s.", "r²SCAN+rVV10 single point with band energies, 2 runs (6 atoms, 60 k-points): 8 s (bands at 5 k-points) and 10 s (bands at 42 k-points) on 4 vCPUs (AMD EPYC).", "r²SCAN single point, 2 runs (6 atoms): 7 s (60 k-points) and 18 s (240 k-points) on 4 vCPUs (AMD EPYC).", "r²SCAN single point with band energies, 4 runs (6 atoms, 60 k-points): from 9 s (bands at 11 k-points) to 14 s (bands at 117 k-points) on 4 vCPUs (AMD EPYC), summing to 43 s.", "r²SCAN+SOC single point with band energies (6 atoms, 60 k-points, with a search for the band edges over many further k-points): 11 s on 16 vCPUs (AMD EPYC).", "r²SCAN single point with band energies (6 atoms, 60 k-points, bands at 5 k-points): 8 s on 4 vCPUs (AMD EPYC).", "Together these used 34 vCPU-minutes."]}}